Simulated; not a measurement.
{"formula": "SrIr3Ga4", "space_group": "P4/mmm", "property": "orbital make-up of the electronic states", "method": {"name": "r²SCAN, with Löwdin's projections of the states", "program": "our DFT code", "known_error": "In our tests on 61 crystals, our DFT code and VASP agreed within 0.05 eV on a centre and 1 point on a share nine times in ten, but another choice of orbitals often changes a share by 10 to 60% of itself, and typically moves a centre by 0.1 eV, or by 0.3 for an early metal's d and 0.7 for a metal's p."}, "notes": ["Our DFT code projects the states on free atoms' orbitals, made orthogonal by Löwdin's method, and our own script averages over energy, so counts and shares are approximate.", "A shell's centre is the mean energy of the middle 80% of its filled states, over all its element's atoms, and its marks are the means around their 10% and 90% points. Its count includes its share of the bonds, so a formally empty shell has one too.", "Energies are from the Fermi level, and states are counted down to −12 eV, or −17 for Ga 4s and Ga 4p. A shell may have gaps between its marks, so its centre is a mean and needn't be a level. Weight in a distant band can pull a mark far out, and the centre too.", "Densities of states are of both spins, and are converged to about 5%, except beside narrow peaks and in dips. Those at the Fermi level are averaged over about 0.1 eV, so beside a steep edge they take in its tail.", "The rest of the states lies in shells that aren't named, such as most elements' outer s, or in no orbital, as between the atoms. Most metals' empty p shells aren't projected on, so their neighbours' counts and shares take in part of that weight.", "The empty d shell of Sr is projected on for the shares, and not for the counts.", "The d shell of Sr is wide enough to take in part of the neighbours' states, so its weight at the Fermi level can be too high.", "These states are calculated without spin–orbit coupling, which would split Ir 5d."], "values": {"filled_shells": {"Ir 5d": {"electrons_per_atom": 8.2, "centre_eV": -2.84, "lower_mark_eV": -4.8, "upper_mark_eV": -1.2}, "Ga 4s": {"electrons_per_atom": 1.1, "centre_eV": -6.9, "lower_mark_eV": -9.5, "upper_mark_eV": -2.7}, "Ga 4p": {"electrons_per_atom": 2.0, "centre_eV": -3.87, "lower_mark_eV": -7.9, "upper_mark_eV": -0.8}}, "states_at_the_fermi_level_per_eV_per_atom": 0.45, "mean_states_per_eV_per_atom_in_ranges_from_the_fermi_level": {"−1.5 to 0 eV": 0.43, "−0.3 to 0 eV": 0.45, "0 to 0.3 eV": 0.44, "0 to 1.5 eV": 0.47}, "shares_at_the_fermi_level_percent": {"Ir 5d": 46, "Ga 4p": 35, "Sr 4d": 6, "Ga 4s": 5, "the rest": 9}, "states_at_the_fermi_level_per_eV_per_atom_of_its_element": {"Sr 4d": 0.2, "Ir 5d": 0.55, "Ga 4s": 0.041, "Ga 4p": 0.32}}, "structure": {"cell": {"a": 4.253, "c": 8.132}, "sites": [["Sr", "1a", 0, 0, 0], ["Ir", "1b", 0, 0, 0.5], ["Ir", "2h", 0.5, 0.5, 0.1523], ["Ga", "4i", 0, 0.5, 0.3256]], "relaxed_in": "r²SCAN", "starting_structure": "a calculated one from the Alexandria database"}, "ground_state": {"method": "r²SCAN", "program": "our DFT code", "energy_above_hull_meV_per_atom": 99, "magnetic_order": "none"}, "notes_on_the_results": {"notes": ["Within 1.5 eV of the Fermi level the density of states, per eV and atom and averaged over about 0.1 eV, is highest (0.80) at the lower end of that range. Within 1.5 eV of the Fermi level it is lowest (0.30) at −1.20 eV."]}, "run_times": {"this_property": ["Our DFT code, r²SCAN single point with density of states, 2 runs (8 atoms, 320 k-points, 2,048-point k-mesh for the density of states): 16 to 17 s each on 16 vCPUs (AMD EPYC).", "Of these, the runs added for the analysis of the shells (methods run: r²SCAN) used 4.5 vCPU-minutes.", "Of these, the runs added for the analysis of the Fermi level (methods run: r²SCAN) used 4.3 vCPU-minutes.", "A calculation may also rest on runs that weren't added for it."]}}